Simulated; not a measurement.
{"formula": "BaBiBS4", "space_group": "P2_1/m", "property": "refractive index and optical absorption", "method": {"name": "r²SCAN with spin–orbit coupling, by independent particles, with the shift that would give HSE06's gap without the coupling, and without excitons, local fields or phonons", "program": "dft", "known_error": "In our tests it missed 15 measured gaps of compounds of Tl, Pb or Bi by 0.4 eV on average, mostly too low, and eight refractive indices were 4% too high."}, "notes": ["Each transition is smeared by 0.1 eV, which limits how well an onset is placed.", "Local fields, which are strong in a molecule or a molecular ion, would lower the index most along its bonds, and can halve the birefringence.", "The remaining notes are on the crystal's structure and ground state.", "Without spin–orbit coupling, the gap in r²SCAN of a compound of Pb, Bi or Po can be far wider than the real one, as it is in PbTe and Bi₂Te₃.", "With spin–orbit coupling a gap in r²SCAN is usually too narrow, so it needn't be nearer the real one than the gap without."], "caution": "The crystal's structure or ground state is in some doubt; see the notes after the results.", "values": {"refractive_index_at_long_wavelengths": 2.78, "electronic_permittivity": 7.72, "refractive_index_at_589_nm": 3.28, "refractive_index_at_589_nm_by_polarisation": {"nearly perpendicular to the ab plane": 3.13, "along b": 3.34, "at 3° from a": 3.35}, "birefringence_at_long_wavelengths": 0.073, "birefringence_at_589_nm": 0.22, "abbe_number": null, "onset_of_direct_absorption_at_1_per_μm_eV": 2.24, "onset_above_band_gap_eV": 0.09, "onset_of_direct_absorption_at_10_per_μm_eV": 2.46, "direct_absorption_at_589_nm_per_μm": 0, "efficiency_of_an_ideal_solar_cell_0.5_μm_thick_by_direct_absorption_percent": 16.6}, "structure": {"cell": {"a": 6.361, "b": 6.455, "c": 8.37, "beta": 108.53}, "sites": [["Ba", "2e", 0.2106, 0.25, 0.4291], ["Bi", "2e", 0.2635, 0.25, 0.9631], ["B", "2e", 0.7123, 0.25, 0.8102], ["S", "2e", 0.8904, 0.25, 0.0485], ["S", "2e", 0.8993, 0.25, 0.6635], ["S", "4f", 0.4798, 0.5119, 0.2347]], "relaxed_in": "r²SCAN", "starting_structure": "a calculated one from the Alexandria database"}, "ground_state": {"method": "r²SCAN", "program": "dft", "energy_above_hull_meV_per_atom": 45, "magnetic_order": "none"}, "notes_on_the_results": {"notes": ["Every transition is moved up by 0.44 eV, which without the coupling would make the least direct gap 2.64 eV, as in HSE06. The coupling narrows r²SCAN's least direct gap by 0.40 eV, to 1.80 eV, which the shift makes 2.24 eV. It narrows r²SCAN's band gap by 0.37 eV, and the same change turns the 2.52 eV in HSE06 into 2.15 eV.", "The polarisations' onsets lie close together: their spread, from where one reaches 1 per μm to where all do, is 0.03 eV.", "Up to 9 eV, the mean ε₂, smoothed by 0.1 eV, has peaks of 7.4 at 3.1 eV, 8.6 at 4.7 eV and 8.6 at 5.4 eV.", "The mean index rises by 0.7328 from 656 to 486 nm, for an Abbe number of 3.1, which doesn't count, since the crystal absorbs at or near those wavelengths.", "Sunlight (AM1.5G) offers 11.5 mA/cm² above the band gap of 2.15 eV, of which a film 500 nm thick on a mirror, with no reflection at its front, absorbs 9.7 by direct transitions. With only the radiative loss of a perfect absorber with that gap, a film's efficiency would be 16.6%.", "Without the coupling, by the same functional and shift, absorption would reach 1 per μm at 2.70 eV, which is 0.18 eV above its band gap of 2.52 eV; the spread between polarisations would be 0.40 eV; the index at 589 nm would be 2.96; a film's efficiency would be 8.4%.", "The remaining notes are on the crystal's structure and ground state.", "The crystal lies 45 meV per atom above another structure of this formula, a measured one (COD 4316058) in space group C2/m."]}, "run_times": {"this_property": ["r²SCAN single point (14 atoms, 30 k-points): 10 s on 4 vCPUs (AMD EPYC).", "HSE06 single point with band energies (14 atoms, 30 k-points, bands at 11 k-points): 19 s on 16 vCPUs (AMD EPYC).", "r²SCAN+SOC single point with band energies (14 atoms, 30 k-points, with a search for the band edges over many further k-points): 19 s on 16 vCPUs (AMD EPYC).", "r²SCAN+SOC single point with independent-particle optics (14 atoms, 36 k-points, 972-point k-mesh for the optics, 246 bands): 6.3 min on 16 vCPUs (AMD EPYC).", "r²SCAN single point with independent-particle optics (14 atoms, 36 k-points, 972-point k-mesh for the optics, 123 bands): 58 s on 16 vCPUs (AMD EPYC).", "r²SCAN single point with independent-particle optics (14 atoms, 60 k-points, 123 bands, k·p interpolation between the k-points): 47 s on 4 vCPUs (AMD EPYC).", "Together these used 2.2 vCPU-hours."]}}